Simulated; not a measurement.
{"title": "A matched pair for the selective deposition of Mo: MoO₂Cl₂, with MeSO₃H as the inhibitor, on Mo(110) and on Si₃N₄", "precursor": "MoO₂Cl₂ [dichlorodioxomolybdenum]", "inhibitor": "MeSO₃H [methanesulfonic acid]", "co-reactant": "H₂ [hydrogen]", "series": ["Selective deposition: MoO₂Cl₂ [dichlorodioxomolybdenum], after each inhibitor, on two surfaces. The first is bare Mo(110), and the second is amorphous Si₃N₄ with 4.3 NH₂ and 4.3 NH per nm²"], "method": "Plane-wave PAW DFT, on periodic slabs. Learned potentials quenched any glass and proposed the poses and paths, and r²SCAN+rVV10 refined the lowest, so it gives the structures, bond lengths and charges. The other functionals' energies are single points on those structures, with hybrids only where the slab has a gap. A lower pose or path may exist, and only a few sorts of first reaction were searched. On a layer those were up to three sorts at what is left of the surface, and one attack on the inhibitor.", "known_errors": "Such calculations failed our test of whether they predict a measured selectivity. A kinetic rule, which we fixed beforehand, turned their energies into a call of growth on one surface, on the other, or with no selectivity. It was right for 22 of 50 published cases (44%), where always saying “no selectivity” is right for 25. Of the 25 selective cases it got 6 and had 3 backwards, and it called 9 of the other 25 selective. Where all the functionals agreed it was right for 19 of 38. On 24 further cases it got 11, as does that same guess. This tests the slabs, the energies and that rule together, and says nothing of any one energy's accuracy. The simpler comparisons of rates that are given here weren't tested themselves, and neither they nor the methods' agreement should be read as a forecast of whether or where a film grows. Each surface is one small, ideal patch, which is taken to stay as it is. A rate is that of the most reactive site that was found, however scarce, so a face with few such sites can seem as reactive as one with many. Steps, grain boundaries, dirt, later reactions, the precursor's decomposition in the gas and the growth of nuclei are left out, so a ratio of first steps' rates isn't a film's selectivity. This method's transition states missed our check against measurements: r²SCAN+rVV10 put 18 of 19, mostly of small molecules on silicon and metals, lower against the gas than experiments do, and was off by 0.38 eV on average (76% of their mean size, or 3.7 decades in a rate at 250 °C), and rev-vdW-DF2 by 0.30 eV (59%). A second check judged r²SCAN+rVV10's mean errors by pass marks that we fixed beforehand. Its measurements are mostly of small molecules, and its desorptions mostly of weakly bound ones, near 200 K. The 55 free-energy barriers to desorption from metals were 22% off, mostly too high, which passes, but is no better than guessing one value for all (rev-vdW-DF2 was 30% off, mostly too low, and misses). Without Au and Ag r²SCAN+rVV10's error is 32%, which would miss. The 31 on bare oxides and graphite were 18% off, which passes (rev-vdW-DF2 was 29% off, and misses). The 20 prefactors of desorption were 1.5 decades off, mostly too high, which only just passes, but is no better than guessing one value for all. The 16 free-energy barriers to a first reaction on metals were 26% off, mostly too low, which misses (rev-vdW-DF2 was 26% off, mostly too low, and misses). The 14 free-energy barriers to a layer's decomposition on metals were 51% off, mostly too high, which misses, and is no better than guessing one value for all (rev-vdW-DF2 was 50% off, and misses). The worst was four times too high, in a perfect layer that left its fragments no free site, and 3 more layers gave no value. The 10 chances that a precursor reacts at a collision were 4.2 decades off, too high in 8, which misses, and is no better than guessing one value for all (rev-vdW-DF2 was 4.0 decades off, too high in 8, and misses). About half of those references are our estimates from the dose that saturates a face, whereas the calculation is for its best site. The 12 chances that H₂ or CH₄ reacts at a collision with a metal were 1.6 decades off, too high in 12, which passes (rev-vdW-DF2 was 1.0 decades off, too high in 10, and passes). The 43 full layers' densities were 27% off, which misses. On metals the outcome was right for 42 of 43 molecules that react on heating, and 18 of 27 that leave whole, which misses. Another 5 of its slowest cases hadn't ended. No rate was checked for a precursor of Mo, Ru or Hf, on a native oxide, or for any precursor on a layer. The Si₃N₄ slab isn't in its lowest form. The values here count from the slab as it was prepared, unless they say otherwise.", "definitions": "Energies are electronic ones, in eV, with no zero-point term. A binding energy, a top and a reaction energy count from the surface and the molecule apart, and are negative where they lie lower. A reaction's top is its highest saddle, or what stands in for one, and its products may lie higher still. Its barrier is that top above the whole molecule's bound state, as it's given. No barrier was searched between that state and the gas or a path's start, so the desorption barrier is taken as the binding's size. A reaction's values are those of the site where its path was followed, and its product may lie lower at another. A table of the fastest reaction's rates takes each method's own fastest at each temperature. But on a layer each reaction's way in from the gas was followed too, and gives the top where it's the harder step. A layer's loss counts from the intact layer, with any co-reactant apart. It's that of one of the better-held molecules, so a weaker one may go sooner, and the last ones later. A method that has no value for it is given r²SCAN+rVV10's in the fates. Those and the uptakes are a freshly dosed layer's, before any co-reactant. A star marks what is bound to the surface, and ·H a molecule or ligand that has taken up a hydrogen.", "rates": {"about": "Rates are by transition-state theory, from each named method's energies on r²SCAN+rVV10's structures, with a value for each temperature. The spread is the range of the methods' logarithms. rev-vdW-DF2 and optB88-vdW are close kin, so their agreement shows little. Gases are ideal, with their translation, rigid rotation, symmetry number and spin. Calculated vibrations are r²SCAN+rVV10's harmonic ones, of the whole molecule and of the surface's light atoms that it engages. A small imaginary one counts as real, and any under 50 cm⁻¹ is raised to that. Vibrations from the clean face are r²SCAN+rVV10's harmonic ones for the same sort of state without the inhibitor, so they leave out any entropy that crowding takes. Estimated vibrations come from a rule of ours, which turns a gas's rigid motions into soft vibrations and is fitted to calculated ones, so their prefactors are only typical ones. On 919 calculated states, most of them outside that fit, it misses the free energy's thermal part by 12% on average (about 13-fold in a rate at 280 °C), and by far more with bulky ligands, so it's shifted to match a like calculated state where there is one. Every site is taken to cover 0.2 nm², to match the calculated one, to ignore its neighbours and to trap each molecule that strikes it while it's empty. Desorption follows from that by detailed balance. “At once” marks a constant over kT/h, about 10¹³ s⁻¹, where this theory fails and no spread is given. A reaction's rate is how fast an unreacted site is converted for good, if that were its only reaction. A product can fall back until its by-product leaves, or until a further step uses it up, which is assumed to take a second. Only the time that a site spends unreacted is counted, so a rate can exceed that step's. A reaction with no barrier, whose product lies below the bound molecule, is taken straight from the gas, with no wait as that molecule, so its rate is an upper limit. A layer's group that leaves as a molecule counts as lost only once it's in the gas. An H atom that splits off an arriving molecule on a metal is assumed not to return. The rate includes the wait for a molecule, so it can't exceed the collisions, and methods that all reach that limit may still differ on the barrier. Tunnelling, other conformers and a weakly bound molecule's free gliding are left out, so the spread isn't the whole error. These are single steps on an ideal face, and not rates of growth.", "celsius": [250, 400, 550], "pressures_Pa": {"precursor": 10, "inhibitor": 100, "co-reactant": 100}}, "surfaces": {"Mo(110)": {"is": "bare Mo(110)", "work_function_eV": {"r²SCAN+rVV10": 4.74}}, "Si₃N₄": {"is": "amorphous Si₃N₄ with 4.3 NH₂ and 4.3 NH per nm²", "note": "This is one patch of 1.2 nm² of one glass, whose sites differ from each other and from other patches'. Its top has tetrahedra that share an edge, which may be unusually reactive.", "slab's_band_edges_from_the_vacuum_eV": {"r²SCAN+rVV10": {"highest_filled": -4.53, "lowest_empty": -0.76}, "HSE06-D3(BJ)": {"highest_filled": -5.15, "lowest_empty": -0.75}}}}, "precursor_on_the_clean_surfaces": {"Mo(110)": {"cell": "1.12 nm², 64 atoms before the gas, 3×3 k-points and 540 eV", "doubts": ["Some of these results are doubtful; see the notes after them."], "whole_molecule": {"held_by": "4 bonds between its Mo and the face's Mo, 4 bonds between its O and the face's Mo and 5 bonds between its Cl and the face's Mo", "shortest_distances_Å": {"its Mo to the face's Mo": 2.39, "its O to the face's Mo": 1.91, "its Cl to the face's Mo": 2.51}, "its_most_stretched_bond": "Mo–Cl, by 27%", "bader_charge_of_the_bound_molecule_e": -2.42, "binding_energy_eV": {"r²SCAN+rVV10": -5.06, "rev-vdW-DF2": -4.54, "optB88-vdW": -4.52, "spread": "0.54 eV (11%)"}, "vibrations": "calculated", "desorption": {"log10_prefactor_per_second_at_400_C": 17.6, "log10_rate_constant_per_second": {"r²SCAN+rVV10": [-30.1, -19.5, -12.7], "rev-vdW-DF2": [-25.1, -15.5, -9.5], "optB88-vdW": [-24.9, -15.4, -9.4], "spread": [4.1, 3.3]}}}, "fastest_reaction_by_r²SCAN+rVV10_at_400_C": {"equation": "MoO₂Cl₂ → MoO₂Cl* + Cl*", "doubts": ["Some of these results are doubtful; see the notes after them."], "sort": "scission of its Mo–Cl bond", "bader_charge_of_the_gas's_atoms_at_its_end_e": -2.71, "reaction_energy_eV": {"r²SCAN+rVV10": -5.98, "rev-vdW-DF2": -5.35, "optB88-vdW": -5.3, "spread": "0.68 eV (11%)"}, "vibrations": "calculated", "notes_on_the_results": {"doubts": ["No barrier was found on the path to its product, so its rate is an upper limit.", "Its reaction energy is that of a lower form of the product, to which no way was calculated."]}}, "other_reactions": [{"equation": "MoO₂Cl₂ → MoOCl* + O* + Cl*, in which further bonds part too", "doubts": ["Some of these results are doubtful; see the notes after them."], "r²SCAN+rVV10": {"reaction_energy_eV": -6.15}, "notes_on_the_results": {"doubts": ["Another proposed path, which might be lower, came to nothing in DFT.", "One of its bonds parts where no saddle was located, so its saddle is that of another stage.", "Bonds other than its own changed too, and the energies include that."]}}], "notes_on_the_results": {"doubts": ["The bound molecule has a bond far longer than in the gas (Mo–Cl, by 27%), so it's only loosely called whole.", "The single point of the bound molecule has a force of 0.18 eV/Å, where the run that made its structure had 0.02. That run had no spin, and the single point has moments."]}}, "Si₃N₄": "It isn't given here."}, "inhibitor_on_the_clean_surfaces": {"Mo(110)": {"cell": "1.12 nm², 64 atoms before the gas, 3×3 k-points and 540 eV", "doubts": ["Some of these results are doubtful; see the notes after them."], "whole_molecule": {"held_by": "2 bonds between its O and the face's Mo", "shortest_distances_Å": {"its O to the face's Mo": 2.32}, "its_most_stretched_bond": "O–H, by 7%", "bader_charge_of_the_bound_molecule_e": -0.18, "binding_energy_eV": {"r²SCAN+rVV10": -1.19, "rev-vdW-DF2": -0.99, "optB88-vdW": -1.03, "spread": "0.20 eV (17%)"}, "vibrations": "calculated", "desorption": {"log10_prefactor_per_second_at_400_C": 17.0, "log10_rate_constant_per_second": {"r²SCAN+rVV10": [6.0, 8.5, 10.0], "rev-vdW-DF2": [7.9, 10.0, 11.2], "optB88-vdW": [7.5, 9.7, 11.0], "spread": [1.9, 1.5, 1.2]}}}, "fastest_reaction_by_r²SCAN+rVV10_at_400_C": {"equation": "MeSO₃H → O₃SMe* + H*, by O–H scission", "doubts": ["Some of these results are doubtful; see the notes after them."], "sort": "scission of its O–H bond", "bader_charge_of_the_gas's_atoms_at_its_end_e": -1.27, "vibrations": "calculated", "notes_on_the_results": {"doubts": ["No barrier was found on the path to its product, so its rate is an upper limit.", "Its reaction energy is that of a lower form of the product, to which no way was calculated."]}}, "notes_on_the_results": {"doubts": ["The search for poses also met a reacted state (MeSO₃H → CH₄SO₂* + O*) at about -3.9 eV in r²SCAN+rVV10, below the bound molecule and every product on the surface that is given. No path to it is given, so the molecule may be held more firmly than these values and rates suggest."]}}, "Si₃N₄": {"cell": "1.16 nm², 105 atoms before the gas, 1×1 k-points and 540 eV", "doubts": ["Some of these results are doubtful; see the notes after them."], "whole_molecule": {"held_by": "1 hydrogen bond between its H and the face's N and 2 hydrogen bonds between its O and the face's H", "shortest_distances_Å": {"its H to the face's N": 1.52, "its O to the face's H": 2.1}, "its_most_stretched_bond": "O–H, by 11%", "bader_charge_of_the_bound_molecule_e": -0.13, "binding_energy_eV": {"r²SCAN+rVV10": -1.1, "rev-vdW-DF2": -1.0, "optB88-vdW": -1.09, "HSE06-D3(BJ)": -1.17, "ωB97M-V": -1.03, "spread": "0.17 eV (15%)"}, "vibrations": "calculated", "desorption": {"log10_prefactor_per_second_at_400_C": 17.3, "log10_rate_constant_per_second": {"r²SCAN+rVV10": [7.3, 9.6, 11.0], "rev-vdW-DF2": [8.3, 10.3, 11.6], "optB88-vdW": [7.4, 9.6, 11.0], "HSE06-D3(BJ)": [6.7, 9.1, 10.6], "ωB97M-V": [8.0, 10.1, 11.4], "spread": [1.6, 1.2, 1.0]}}}, "fastest_reaction_by_r²SCAN+rVV10_at_400_C": {"equation": "NH₂* + MeSO₃H → O₃SMe* + NH₃", "sort": "condensation of its O–H with the face's N–H group", "lengths_at_its_top_Å": {"O–H, parting": 5.25, "H–N, forming": 1.02, "Si–O, forming": 1.71}, "reaction_energy_with_the_by_product_in_the_gas_eV": {"r²SCAN+rVV10": -1.02, "rev-vdW-DF2": -0.96, "optB88-vdW": -1.06, "HSE06-D3(BJ)": -1.08, "ωB97M-V": -1.06, "spread": "0.12 eV (12%)"}, "desorption_barrier_of_the_by_product_eV": {"r²SCAN+rVV10": 0.35, "optB88-vdW": 0.38, "HSE06-D3(BJ)": 0.35, "ωB97M-V": 0.35}, "vibrations": "calculated", "log10_prefactor_per_second_at_400_C": 12.2}, "other_reactions": [{"equation": "MeSO₃H → CH₃SO₃* + H*", "notes_on_the_results": {"doubts": ["No barrier was found.", "At 400 °C its product mostly falls back."]}}, {"equation": "MeSO₃H → O₃SMe* + H*, by O–H scission, opening one of the face's Si–N bonds", "doubts": ["Some of these results are doubtful; see the notes after them."], "notes_on_the_results": {"doubts": ["At 400 °C its product mostly falls back.", "One of its bonds parts where no saddle was located, so its saddle is that of another stage."]}}], "notes_on_the_results": {"doubts": ["One of its paths starts from a minimum at about -1.6 eV in r²SCAN+rVV10, which lies below the bound molecule but wasn't counted as whole. A molecule that settles there is held more firmly, and may face higher barriers, than is given."]}}}, "inhibitor_layers": {"Mo(110)": {"form": "a layer of CH₃SO₃ from MeSO₃H, held by O–Mo bonds (MeSO₃H → CH₃SO₃* + ½ H₂)", "molecules_in_the_cell": 9, "molecules_per_nm2": 5.9, "height_Å": 5.0, "bonds_to_the_face": {"O–Mo": {"for_each_molecule": 2.3, "mean_Å": 2.17}, "S–Mo": {"for_each_molecule": 0.4, "mean_Å": 3.03}}, "share_of_the_face_hidden_from_above": 0.99, "widest_opening_from_above_Å": 0.4, "widest_opening_with_one_missing_Å": 1.2, "energy_of_adding_the_first_eV": {"r²SCAN+rVV10": -2.76, "rev-vdW-DF2": -2.5, "optB88-vdW": -2.6, "spread": "0.26 eV (9%)"}, "loss_by_heat": {"equation": "CH₃O₃S* → CH₃O₂S* + O*", "doubts": ["An acid's layer on a metal may also decompose by C–H scission, which wasn't searched, and so may go far sooner than this.", "Some of these results are doubtful; see the notes after them."], "reaction_energy_eV": {"rev-vdW-DF2": 0.24, "optB88-vdW": 0.15}, "vibrations": "calculated and estimated", "log10_rate_of_crossing_its_top_per_molecule_per_second": {"r²SCAN+rVV10": [0.0, 3.0], "rev-vdW-DF2": [3.2, 5.5, 7.0], "optB88-vdW": [3.5, 5.7, 7.1]}, "notes_on_the_results": {"doubts": ["By r²SCAN+rVV10 at 400 °C its product mostly falls back, so its rate of crossing is an upper limit on its decomposing by this path.", "In CH₃O₃S* → CH₃O₂S* + O* nothing was followed to the gas. Its products lie where the path ended, which may be far above their lowest places. So the molecule may decompose nearly as fast as it crosses that top."]}}, "loss_by_H₂": {"equation": "CH₃O₃S* + H₂ → MeSO₃H + H*", "doubts": ["Where a top has no imaginary vibration, its softest one is taken as the reaction's.", "Some of these results are doubtful; see the notes after them."], "reaction_energy_with_the_by_product_in_the_gas_eV": {"r²SCAN+rVV10": 1.43, "rev-vdW-DF2": 1.3}, "vibrations": "calculated", "log10_rate_per_molecule_per_second": {"rev-vdW-DF2": [-5.3, -3.3, -2.1], "optB88-vdW": [-7.0, -4.0, -2.5]}, "notes_on_the_results": {"doubts": ["A stretch of its way has no located saddle, and a higher one may lie there.", "Its top has no imaginary vibration among the atoms that were moved, so it's very flat, or needs more of the face to move.", "The layer is crowded, in that its weakest molecule gains 1.3 eV less than a lone one in r²SCAN+rVV10. Any one molecule's loss can relieve that, so a fast loss may only thin the layer."]}}}, "Si₃N₄": {"form": "a layer of CH₃SO₃ from MeSO₃H, held by O–Si bonds, in place of some of the face's NH₂ (MeSO₃H + NH₂* → CH₃SO₃* + NH₃)", "molecules_in_the_cell": 4, "molecules_per_nm2": 3.4, "height_Å": 2.9, "bonds_to_the_face": {"O–Si": {"for_each_molecule": 1.0, "mean_Å": 1.69}}, "hydrogen_bonds": {"the face's N–H to its O": {"for_each_molecule": 0.8, "mean_Å": 2.13}}, "share_of_the_face_hidden_from_above": 0.76, "widest_opening_from_above_Å": 2.8, "widest_opening_with_one_missing_Å": 4.8, "face's_protons_left_in_the_cell": {"N–H": 7}, "energy_of_adding_the_first_eV": {"r²SCAN+rVV10": -1.12, "rev-vdW-DF2": -1.02, "optB88-vdW": -1.16, "HSE06-D3(BJ)": -1.19, "ωB97M-V": -1.2, "spread": "0.18 eV (16%)"}, "loss_by_heat": {"equation": "CH₃O₃S* + H* → MeSO₃H", "doubts": ["Some of these results are doubtful; see the notes after them."], "note": "In r²SCAN+rVV10 its top is crossed far faster than this, and the rate is set by the escape of what leaves.", "reaction_energy_with_the_by_product_adsorbed_eV": {"r²SCAN+rVV10": 3.18, "rev-vdW-DF2": 2.95, "optB88-vdW": 2.98, "HSE06-D3(BJ)": 3.22, "ωB97M-V": 3.24, "spread": "0.29 eV (9%)"}, "reaction_energy_with_the_by_product_in_the_gas_eV": {"r²SCAN+rVV10": 4.32, "rev-vdW-DF2": 4.01, "optB88-vdW": 4.24, "HSE06-D3(BJ)": 4.44, "ωB97M-V": 4.44, "spread": "0.43 eV (10%)"}, "vibrations": "calculated", "log10_rate_per_molecule_per_second": {"r²SCAN+rVV10": [-22.4, -13.4, -7.7], "rev-vdW-DF2": [-19.4, -11.1, -5.8], "optB88-vdW": [-21.6, -12.8, -7.2], "HSE06-D3(BJ)": [-23.6, -14.3, -8.4], "ωB97M-V": [-23.5, -14.2, -8.4], "spread": [4.2, 3.2, 2.6]}, "notes_on_the_results": {"doubts": ["Another proposed path, which might be lower, came to nothing in DFT.", "The layer is crowded, in that its weakest molecule gains 0.3 eV less than a lone one in r²SCAN+rVV10. Any one molecule's loss can relieve that, so a fast loss may only thin the layer."]}}, "loss_by_H₂": {"equation": "CH₃O₃S* + H₂ → MeSO₃H + H*", "doubts": ["Some of these results are doubtful; see the notes after them."], "reaction_energy_with_the_by_product_in_the_gas_eV": {"r²SCAN+rVV10": 1.62, "rev-vdW-DF2": 1.49, "optB88-vdW": 1.71, "HSE06-D3(BJ)": 1.61, "ωB97M-V": 1.69, "spread": "0.22 eV (14%)"}, "vibrations": "calculated", "log10_rate_per_molecule_per_second": {"r²SCAN+rVV10": [-17.3, -12.8, -9.9], "rev-vdW-DF2": [-17.2, -12.7, -9.8], "optB88-vdW": [-18.2, -13.5, -10.5], "HSE06-D3(BJ)": [-16.9, -12.5, -9.7], "ωB97M-V": [-19.0, -14.1, -11.0], "spread": [2.1, 1.6, 1.3]}, "notes_on_the_results": {"doubts": ["The layer is crowded, in that its weakest molecule gains 0.3 eV less than a lone one in r²SCAN+rVV10. Any one molecule's loss can relieve that, so a fast loss may only thin the layer."]}}}}, "precursor_on_a_full_layer": {"Mo(110)": {"note": "These take the layer as given, though r²SCAN+rVV10 doesn't show it to stay at 400 or 550 °C.", "cell": "1.54 nm², with 160 atoms in the slab and its layer, 2×2 k-points and a cutoff of 540 eV", "whole_molecule": {"held_by": "bonding of its Mo to an inhibitor's O", "shortest_distances_Å": {"its Mo to an inhibitor's O": 2.27}, "height_of_its_Mo_above_the_undisturbed_layer's_highest_heavy_atom_Å": 2.2, "bader_charge_of_the_bound_molecule_e": -0.3, "binding_energy_eV": {"r²SCAN+rVV10": -0.96, "rev-vdW-DF2": -0.78, "optB88-vdW": -0.96, "spread": "0.18 eV (19%)"}, "vibrations": "estimated", "desorption": {"log10_prefactor_per_second_at_400_C": 18.2, "log10_rate_constant_per_second": {"r²SCAN+rVV10": [9.9, 11.8, 13.0], "rev-vdW-DF2": [11.7, "at once", "at once"], "optB88-vdW": [10.0, 11.8, 13.0], "spread": [1.8, null, null]}}}, "other_reactions": [{"equation": "[CH₃O₃S]* + MoO₂Cl₂ → Cl* + [CH₃O₃S]MoO₂Cl*, where the inhibitor's group is in square brackets", "doubts": ["Some of these results are doubtful; see the notes after them."], "notes_on_the_results": {"doubts": ["At 400 °C its product mostly falls back.", "Its product has a MoCH₃SO₅Cl with no bond to the face or the layer. Whether that would stay wasn't calculated."]}}]}, "Si₃N₄": {"cell": "1.16 nm², with 125 atoms in the slab and its layer, 1×1 k-points and a cutoff of 540 eV", "doubts": ["Some of these results are doubtful; see the notes after them."], "whole_molecule": {"held_by": "bonding of its Mo to an inhibitor's O and hydrogen bonding of its O to the face's H", "shortest_distances_Å": {"its O to the face's H": 2.26, "its Mo to an inhibitor's O": 2.43}, "height_of_its_Mo_above_the_undisturbed_layer's_highest_heavy_atom_Å": 0.3, "bader_charge_of_the_bound_molecule_e": -0.03, "binding_energy_eV": {"r²SCAN+rVV10": -0.8, "rev-vdW-DF2": -0.58, "optB88-vdW": -0.81, "HSE06-D3(BJ)": -0.89, "ωB97M-V": -0.86, "spread": "0.31 eV (39%)"}, "vibrations": "estimated", "desorption": {"log10_prefactor_per_second_at_400_C": 17.8, "log10_rate_constant_per_second": {"r²SCAN+rVV10": [10.0, 11.8, 12.9], "rev-vdW-DF2": [12.1, "at once", "at once"], "optB88-vdW": [10.0, 11.7, 12.8], "HSE06-D3(BJ)": [9.2, 11.1, 12.3], "ωB97M-V": [9.4, 11.3, 12.5], "spread": [2.9, null, null]}}}, "fastest_reaction_by_r²SCAN+rVV10_at_400_C": {"equation": "N–H* + MoO₂Cl₂ → N–MoO₂Cl* + HCl", "sort": "exchange of its Cl with the face's N–H", "lengths_at_its_top_Å": {"N–H, parting": 1.44, "Mo–Cl, parting": 2.71, "Mo–N, forming": 2.07}, "reaction_energy_with_the_by_product_in_the_gas_eV": {"r²SCAN+rVV10": 0.3, "rev-vdW-DF2": 0.49, "optB88-vdW": 0.33, "HSE06-D3(BJ)": 0.15, "ωB97M-V": 0.22, "spread": "0.34 eV (113%)"}, "desorption_barrier_of_the_by_product_eV": {"r²SCAN+rVV10": 0.3, "rev-vdW-DF2": 0.27, "optB88-vdW": 0.34, "ωB97M-V": 0.29}, "vibrations": "calculated and estimated", "log10_prefactor_per_second_at_400_C": 13.2}, "notes_on_the_results": {"doubts": ["D3's coefficients for Mo switch near these structures, by a step of about 0.12 eV for each such atom, so HSE06-D3(BJ)'s values are less sure."]}}}, "precursor_on_a_layer_with_one_molecule_missing": {"Mo(110)": {"note": "These take the layer as given, though r²SCAN+rVV10 doesn't show it to stay at 400 or 550 °C.", "cell": "1.54 nm², with 152 atoms in the slab and its layer, 2×2 k-points and a cutoff of 540 eV", "not_searched": ["No further reaction was searched, since in the learned potential the precursor reacts freely with the face itself."], "whole_molecule": {"held_by": "bonding of its Mo to an inhibitor's O", "shortest_distances_Å": {"its Mo to an inhibitor's O": 2.39}, "height_of_its_Mo_above_the_undisturbed_layer's_highest_heavy_atom_Å": 2.0, "bader_charge_of_the_bound_molecule_e": -0.6, "binding_energy_eV": {"r²SCAN+rVV10": -1.35, "rev-vdW-DF2": -1.14, "optB88-vdW": -1.32, "spread": "0.21 eV (16%)"}, "vibrations": "estimated", "desorption": {"log10_prefactor_per_second_at_400_C": 18.2, "log10_rate_constant_per_second": {"r²SCAN+rVV10": [6.3, 9.0, 10.6], "rev-vdW-DF2": [8.3, 10.5, 11.9], "optB88-vdW": [6.6, 9.2, 10.8], "spread": [2.0, 1.5, 1.3]}}}, "fastest_reaction_by_r²SCAN+rVV10_at_400_C": {"equation": "MoO₂Cl₂ → MoO₂Cl* + Cl*", "doubts": ["Some of these results are doubtful; see the notes after them."], "sort": "scission of its Mo–Cl bond", "lengths_at_its_top_Å": {"Mo–Cl, parting": 3.32}, "reaction_energy_eV": {"r²SCAN+rVV10": -0.82, "rev-vdW-DF2": -0.49, "optB88-vdW": -0.75, "spread": "0.33 eV (40%)"}, "vibrations": "from the clean face and estimated", "log10_prefactor_per_second_at_400_C": 13.2, "notes_on_the_results": {"doubts": ["By r²SCAN+rVV10 at 400 °C its product mostly falls back, so its rate rests on the assumed further step, and would be higher if that is quicker, as when its parts move apart on the metal or one of them desorbs.", "The search met a form of the layer that lies 0.31 eV below the one that it was given, and its energies count from that.", "The search moved inhibitors by up to 3.1 Å across the face, and the energies include that. No barrier to those moves was calculated, so the layer may block more than this shows.", "The single point of the reaction's top lies 0.32 eV below the run that made its structure, so the two are probably in different electronic states."]}}, "notes_on_the_results": {"doubts": ["The search met a form of the layer that lies 0.31 eV below the one that it was given, and its energies count from that."]}}, "Si₃N₄": {"cell": "1.16 nm², with 120 atoms in the slab and its layer, 1×1 k-points and a cutoff of 540 eV", "whole_molecule": {"held_by": "bonding of its Mo to the face's N and hydrogen bonding of its O to the face's H", "shortest_distances_Å": {"its O to the face's H": 2.03, "its Mo to the face's N": 2.36}, "height_of_its_Mo_above_the_undisturbed_layer's_highest_heavy_atom_Å": -0.9, "bader_charge_of_the_bound_molecule_e": -0.18, "binding_energy_eV": {"r²SCAN+rVV10": -1.04, "rev-vdW-DF2": -0.89, "optB88-vdW": -1.11, "HSE06-D3(BJ)": -1.21, "ωB97M-V": -1.05, "spread": "0.32 eV (31%)"}, "vibrations": "estimated", "desorption": {"log10_prefactor_per_second_at_400_C": 18.2, "log10_rate_constant_per_second": {"r²SCAN+rVV10": [7.8, 10.2, 11.6], "rev-vdW-DF2": [9.3, 11.3, 12.6], "optB88-vdW": [7.2, 9.6, 11.2], "HSE06-D3(BJ)": [6.2, 8.9, 10.6], "ωB97M-V": [7.8, 10.1, 11.6], "spread": [3.1, 2.4, 2.0]}}}, "fastest_reaction_by_r²SCAN+rVV10_at_400_C": {"equation": "N–H* + MoO₂Cl₂ → N–MoO₂Cl* + HCl", "sort": "exchange of its Cl with the face's N–H", "lengths_at_its_top_Å": {"N–H, parting": 1.49, "Mo–Cl, parting": 2.73, "Mo–N, forming": 2.04}, "reaction_energy_with_the_by_product_in_the_gas_eV": {"r²SCAN+rVV10": 0.25, "rev-vdW-DF2": 0.29, "optB88-vdW": 0.14, "HSE06-D3(BJ)": 0.0, "ωB97M-V": 0.16, "spread": "0.29 eV (116%)"}, "desorption_barrier_of_the_by_product_eV": {"r²SCAN+rVV10": 0.35, "rev-vdW-DF2": 0.31, "optB88-vdW": 0.37, "HSE06-D3(BJ)": 0.37, "ωB97M-V": 0.34, "spread": "0.06 eV (17%)"}, "vibrations": "calculated and estimated", "log10_prefactor_per_second_at_400_C": 13.2}, "other_reactions": [{"equation": "[CH₃O₃S]* + MoO₂Cl₂ → Cl* + [CH₃O₃S]MoO₂Cl, where the inhibitor's group is in square brackets", "doubts": ["Some of these results are doubtful; see the notes after them."], "r²SCAN+rVV10": {"reaction_energy_with_the_by_product_in_the_gas_eV": 0.65}, "notes_on_the_results": {"doubts": ["Its product is a lower form that another search met, perhaps at another place, and no path to that form was searched."]}}]}}, "comparison": {"about": "These are calculated steps on ideal slabs, and no forecast of whether or where a film grows, even where the methods agree. A rule that we built on such steps called 22 of 50 published cases of selective deposition rightly (44%), where always saying “no selectivity” gets 25. What follows comes from the same states as the rates above. The precursor's uptake is how often an empty site gains it for at least a second. Where the bound molecule stays that long, every collision is assumed to count, less any that a calculated saddle before that state turns back. Otherwise it's the collisions times the chance of its likeliest reaction that leaves its central atom there. It has a range where a product can fall back or carry that atom off, or where the whole molecule, if it ignored its neighbours, would fill most sites but leaves within a second, as the further step that uses that state up takes a second or no time. Where r²SCAN+rVV10 has a by-product leave within that second, its calculated exit is the further step, and gives no range. By our own criterion the inhibitor stays where a lone molecule takes the layer's form within 100 s at 100 Pa, and then can't return to the gas within a second. A form that loses an H to a metal, or an acidic one to a bare metallic nitride's N or a metal's adsorbed O (whose hop to the metal is assumed), stays instead unless it's over 0.2 eV uphill in free energy, with that H adsorbed or gone as H₂ at 0.1 Pa, and always where we lack the H's energy. The layer is then taken to be complete, unless heat removes one of its molecules, or takes one over the top of a scission on a metal (other than a β hydrogen's), within a second, which may only thin it, and the precursor then has no rate. Nor has it where a form that wouldn't last crosses such a top, or loses one of two fragments other than H, sooner than it returns to the gas. Otherwise, where no form stays the surface is taken to be clean, though a few molecules may still break there, and where only another form does, whose layer wasn't calculated, the precursor has no rate. A layer is full by our own cut-off on what a further molecule gains, and a missing molecule's site is as it was before the inhibitor came. Further bonds, cross-links and reactions of a molecule's leftover ligands are left out, and only a few sorts of loss were searched. A form that has given off a by-product is assumed not to return, though on a hydroxylated oxide it might, by taking a neighbouring OH's proton.", "the_inhibitor's_fate": {"Mo(110)": {"note": "These leave out a possible way of decomposing, which wasn't searched.", "r²SCAN+rVV10": ["stays", "thins or decomposes", "thins or decomposes"], "rev-vdW-DF2": ["thins or decomposes", "thins or decomposes", "thins or decomposes"], "optB88-vdW": ["thins or decomposes", "thins or decomposes", "thins or decomposes"]}, "Si₃N₄": {"r²SCAN+rVV10": ["stays", "stays", "stays"], "rev-vdW-DF2": ["stays", "stays", "stays"], "optB88-vdW": ["stays", "stays", "stays"], "HSE06-D3(BJ)": ["stays", "stays", "stays"], "ωB97M-V": ["stays", "stays", "stays"]}}}, "run_times": {"about": "Measured hours of all the calculations that this pair draws on, most of which other records share. A card is a GPU.", "programs": ["dft", "dft", "PET-MAD-S 1.6.0", "simple-dftd3 1.7"], "r²SCAN+rVV10": {"core_hours": 2374.18}, "rev-vdW-DF2": {"core_hours": 320.72}, "optB88-vdW": {"core_hours": 268.32}, "HSE06-D3(BJ)": {"core_hours": 2.26, "card_hours": 0.18}, "ωB97M-V": {"core_hours": 7.97, "card_hours": 0.32}, "searches, and other runs": {"core_hours": 728.68, "card_hours": 0.25}}}